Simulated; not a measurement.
{"material": "a (111) superlattice of perovskite CaTiO₃ and CaZrO₃, with 1 and 1 planes of cations in turn, stress-free", "wanted": "its permittivity, soft modes and gap, as a capacitor's dielectric", "series": ["a (hkl) superlattice of perovskite CaTiO₃ and CaZrO₃, with 1 and 1 planes of cations in turn, stress-free: the layers' plane changes", "a (111) superlattice of perovskite CaTiO₃ and another oxide, with 1 and 1 planes of cations in turn, stress-free: that oxide changes", "a (111) superlattice of perovskite CaTiO₃ and CaZrO₃, stress-free: the number of planes of each changes"], "method": "Plane-wave PAW DFT in VASP 6.6.1 (a patched build, r10), at 0 K and without spin, in a neutral periodic cell, Ca₈Ti₄Zr₄O₂₄. It has a cutoff of 600 eV, mostly the GW potentials, a correction for Pulay stress, and 8 k-points, moved a quarter of a step off Γ. The learned potential PET-MAD searched for distortions from 34 shaken starts, and PBEsol relaxed its lowest minimum. Each functional relaxed the atoms and the lattice itself, and went on downhill wherever a vibration at Γ was unstable, alone or with a strain, whose stiffness was taken from the learned potential. So only distortions with this cell's period were tried. Force constants are by central differences: along all 117 directions in PBEsol, and along the soft and polar ones (15 in r²SCAN+rVV10 and 16 in the LDA) in the others, with PBEsol's between the rest. Optical permittivities and Born charges are by perturbation theory, which VASP doesn't have for meta-GGAs. So each permittivity that is labelled r²SCAN+rVV10 has that functional's structure and forces, but PBEsol's optical part and Born charges on that structure. For fields of 1 MV/cm, the atoms are relaxed at fixed strain under the field's forces on their zero-field Born charges, with the symmetry that the field leaves. Gaps are on a finer mesh through Γ. A hybrid's is for the r²SCAN+rVV10 structure, as PBEsol's gap there plus the hybrid's change from it on a coarse mesh. The dielectric-dependent hybrid is PBE0 with its share of exact exchange set to 1 over PBEsol's mean optical permittivity there.", "definitions": "Permittivities are relative and at fixed strain, for one domain with classical ions at 0 K, and have no part from moving walls, hopping defects or carriers. a, b and c are the conventional axes of the ideal perovskite structure, as this cell deforms them. Where it shears them, values along a, b and c are along the three perpendicular directions that lie nearest to them. A mean is a third of the trace. A numerical range is for every force constant being 0.1 eV/Å² stiffer or softer, and a permittivity is given as over a value where a direction that carries a dipole is too flat to resolve. The permittivity between two fields is the change in electric displacement over the change in field, each applied to the relaxed cell. An axis's soft mode is the lowest transverse vibration that gives at least a tenth of the ions' permittivity along it, or else the one that gives most. Where several give about a tenth, a slight change in the forces can change which that is. A negative frequency is an imaginary one. A polar distortion is one that allows a polarisation which the ions on their ideal sites wouldn't, and may be only a dopant's off-centring. Shifts are from the nearest ideal sites, less the anions' mean shift. Their polarisation has no part from the electrons, and includes that of the atoms that move around a dopant or vacancy, which isn't ferroelectricity. Space groups hold within 0.012 Å, and coordinations are Hoppe's effective ones. A cell's framework is the bonds of the cations on Ti's sites, up to 1.3 times each one's mean length. The cell counts as its phase while it keeps most of the ideal framework's bonds, gains few others, and keeps roughly its shape, so it may be tilted, distorted, or rebuilt around a dopant.", "known_errors": ["Against measurements, where the first method is judged by marks that were set beforehand. In these checks alone, a cell with any polar distortion counts as having a 1/ε of 0, since none of the measured crystals is ferroelectric.", "1/ε of titanates and KTaO₃ at room temperature, in r²SCAN+rVV10, PBEsol and the LDA: 5 values are off by a mean 46%, 61% and 32%, or with signs −43%, −61% and −12% (mark 20%). That misses. Scored again afterwards, with each polar cell's own permittivity: 5 values are off by a mean 36%, 42% and 32%, or with signs −33%, −41% and −12%.", "1/ε of rutile, titanates and BaZrO₃ under 50 K, in r²SCAN+rVV10, PBEsol and the LDA: 6 values are off by a mean 32%, 49% and 31%, or with signs −27%, −49% and −2.7% (mark 20%). That misses.", "1/ε between undoped oxides or their axes, in r²SCAN+rVV10, PBEsol and the LDA: 20 changes are off by 23%, 24% and 26% of their mean size (mark 50%); the sign is right in 20, 20 and 20 of 20 (mark 80%). That passes. Scored again afterwards, with each polar cell's own permittivity: 20 changes are off by 24%, 26% and 26% of their mean size; the sign is right in 20, 19 and 20 of 20.", "Whether a crystal, alloy or strained film is ferroelectric when cold, in r²SCAN+rVV10, PBEsol and the LDA: it's right in 17, 15 and 17 of 19 (mark 80%). That passes.", "SrTiO₃'s permittivity between ±1 MV/cm at room temperature, from a fit that is probably extrapolated, and which of two directions in rutile a field lowers more, in r²SCAN+rVV10, PBEsol and the LDA: 1 value is off by 39%, 54% and 17%, or with signs 39%, 54% and 17% (mark 30%); the sign is right in 1, 1 and 1 of 1 (mark 100%). That misses.", "Undoped oxides' soft modes at room temperature, in r²SCAN+rVV10, PBEsol and the LDA: 11 values are off by a mean 17%, 27% and 15%, or with signs −14%, −27% and −9% (mark 15%). That misses.", "Undoped oxides' lattice constants at room temperature, in r²SCAN+rVV10, PBEsol and the LDA: 12 values are off by a mean 0.2%, 0.3% and 1.2%, or with signs −0.2%, −0.3% and −1.2% (mark 0.5%). That passes.", "Undoped oxides' optical permittivity, which for the first method is PBEsol's on its structure, in r²SCAN+rVV10, PBEsol and the LDA: 7 values are off by a mean 15%, 16% and 15%, or with signs 15%, 16% and 15% (mark 10%). That misses.", "Undoped oxides' gaps, mostly optical ones, in HSE06, the dielectric-dependent hybrid, r²SCAN+rVV10, PBEsol and the LDA: 18 values are off by a mean 8%, 6%, 29%, 42% and 40%, or with signs −2.6%, 3.0%, −29%, −42% and −40% (mark 10%); 11 changes are off by 38%, 20%, 38%, 48% and 43% of their mean size (mark 50%); the sign is right in 10, 11, 10, 9 and 10 of 11 (mark 80%). That passes.", "No superlattice has a check against measurements.", "Undoped CaTiO₃'s permittivity in r²SCAN+rVV10 is about 290 to 590 along its axes, against a measured 170 at room temperature (quoted by Železný and others).", "A ferroelectric cell's permittivity is that of one frozen domain. So a dopant or strain that makes it more polar can lower it here, and yet raise it at room temperature, by bringing the Curie point nearer. No such permittivity has a check against measurements.", "A finer k-mesh moved a soft mode's force constant by up to 0.1 eV/Å² in rutile, anatase and SrTiO₃, which is about 3% of a permittivity of 100, and 30% of one of 1,000. Equivalent axes can differ by as much. Four cases were repeated whole on finer meshes, which moved their gaps by under 1%.", "In the first 63 repeats in Quantum ESPRESSO, with other potentials, PBEsol's 1/ε differed by a median 3%. Soft crystals differed more: KTaO₃'s permittivity was about 330 here and 2,500 there, and BaO's 109 and 75.", "The learned potential slightly favours polar forms. Of the first 135 cells that were searched again from another seed, two ended lower, by 1 and 4 meV per formula unit. "], "static_permittivity_normal_to_the_layers": {"r²SCAN+rVV10": 54.7, "PBEsol": 61.4, "LDA": 49.9}, "static_permittivity_along_a_b_c": {"r²SCAN+rVV10": [53.2, 53.2, 62.1], "PBEsol": [58.7, 58.7, 70.9], "LDA": [47.1, 47.1, 56.7]}, "mean_static_permittivity": {"r²SCAN+rVV10": 56.2, "PBEsol": 62.7, "LDA": 50.3}, "optical_permittivity_along_a_b_c": {"PBEsol on the r²SCAN+rVV10 structure": [5.4, 5.4, 5.34], "PBEsol": [5.39, 5.39, 5.34], "LDA": [5.41, 5.41, 5.34]}, "normal to the layers": {"static_permittivity's_numerical_range": {"r²SCAN+rVV10": [53.3, 56.2], "PBEsol": [59.6, 63.4], "LDA": [48.7, 51.2]}, "permittivity_between_fields_of_±1_MV_per_cm": {"r²SCAN+rVV10": 54.1, "PBEsol": 60.8, "LDA": 50.1}, "polarisation_gained_in_each_field_uC_per_cm2": {"r²SCAN+rVV10": [4.7, 4.7], "PBEsol": [5.29, 5.29], "LDA": [4.35, 4.35]}, "energy_stored_in_each_field_J_per_cm3": {"r²SCAN+rVV10": [2.34, 2.34], "PBEsol": [2.63, 2.63], "LDA": [2.16, 2.16]}}, "soft_mode_along_a_b_c_per_cm": {"r²SCAN+rVV10": [191, 191, 119], "PBEsol": [180, 180, 113], "LDA": [195, 195, 122]}, "its_share_of_the_ions'_permittivity": {"r²SCAN+rVV10": [0.35, 0.35, 0.26], "PBEsol": [0.34, 0.34, 0.34], "LDA": [0.35, 0.35, 0.29]}, "the_cell's_lowest_and_highest_optical_vibration_per_cm": {"PBEsol": [87, 777]}, "gap_eV": {"r²SCAN+rVV10": 3.45, "PBEsol": 2.99, "LDA": 3.0, "HSE06": 4.62, "dielectric-dependent hybrid": 4.76}, "dielectric-dependent_hybrid's_share_of_exact_exchange": 0.186, "space_group": {"r²SCAN+rVV10": "P2_1/c", "PBEsol": "P2_1/c", "LDA": "P2_1/c"}, "a_b_c_A": {"r²SCAN+rVV10": [3.911, 3.911, 3.899], "PBEsol": [3.904, 3.904, 3.892], "LDA": [3.869, 3.869, 3.853]}, "angles_deg": {"r²SCAN+rVV10": [90.2, 90.2, 91.6], "PBEsol": [90.2, 90.2, 91.6], "LDA": [90.2, 90.2, 91.8]}, "volume_per_formula_unit_A3": {"r²SCAN+rVV10": 59.61, "PBEsol": 59.3, "LDA": 57.64}, "mean_polar_shift_of_Ti_along_a_b_c_A": {"r²SCAN+rVV10": [0.0, 0.0, 0.0], "PBEsol": [0.0, 0.0, 0.0], "LDA": [0.0, 0.0, 0.0]}, "mean_angle_at_the_anions_that_join_octahedra_deg": {"r²SCAN+rVV10": 149.2, "PBEsol": 149.0, "LDA": 148.1}, "what_explains_them_in_r²SCAN+rVV10": {"by_element": {"Ca": {"mean_bond_A": 2.45, "shortest_bond_A": 2.323, "coordination": 6.9, "largest_shift_A": 0.29, "mean_PBEsol_born_charge_along_a_b_c_e": [2.45, 2.45, 2.38]}, "Zr": {"mean_bond_A": 2.086, "shortest_bond_A": 2.084, "coordination": 6.0, "largest_shift_A": 0.0, "mean_PBEsol_born_charge_along_a_b_c_e": [6.27, 6.27, 6.24]}, "Ti": {"mean_bond_A": 1.966, "shortest_bond_A": 1.962, "coordination": 6.0, "largest_shift_A": 0.0, "mean_PBEsol_born_charge_along_a_b_c_e": [6.42, 6.42, 6.38]}, "O": {"largest_shift_A": 0.55, "mean_PBEsol_born_charge_along_a_b_c_e": [-2.93, -2.93, -2.9]}}, "framework's_bonds": {"ideal": 48, "lost": 0, "new": 0}, "valence_edge": {"over_the_mean_potential_at_the_oxygen_cores_eV": 121.62, "elements'_shares": {"O": 0.96}}, "conduction_edge": {"over_the_mean_potential_at_the_oxygen_cores_eV": 125.07, "elements'_shares": {"Ti": 0.76, "Zr": 0.16, "O": 0.05}}}, "changes": {"from": "perovskite CaTiO₃, stress-free", "1000 over the mean static permittivity": {"r²SCAN+rVV10": 15.8, "PBEsol": 15.7, "LDA": 14.7, "methods_agree_on_the_sign": "yes", "note": "In PBEsol this change is only an estimate, since a direction in the cell that it's compared with is too flat to resolve. With a force constant of 0.02 eV/Å² there, 1000 over that cell's permittivity is 0.2, but it could be from 0 to 0.9."}, "the gap, in eV": {"r²SCAN+rVV10": 0.61, "PBEsol": 0.56, "LDA": 0.58, "HSE06": 0.65, "dielectric-dependent hybrid": 0.9, "methods_agree_on_the_sign": "yes"}}, "r²SCAN+rVV10_structure": {"cell_A": [[7.821, -0.108, -0.012], [-0.108, 7.821, -0.012], [-0.012, -0.012, 7.797]], "fractional_positions": {"Ca": "0.0187 0.9691 0.0001; 0.9813 0.0309 0.4999; 0.0309 0.4813 0.9999; 0.9691 0.5187 0.5001; 0.5309 0.9813 0.9999; 0.4691 0.0187 0.5001; 0.5187 0.4691 0.0001; 0.4813 0.5309 0.4999", "Zr": "0.2500 0.2500 0.2500; 0.2500 0.7500 0.7500; 0.7500 0.2500 0.7500; 0.7500 0.7500 0.2500", "Ti": "0.2500 0.2500 0.7500; 0.2500 0.7500 0.2500; 0.7500 0.2500 0.2500; 0.7500 0.7500 0.7500", "O": "0.1874 0.2180 0.9917; 0.9930 0.2963 0.2991; 0.2025 0.9913 0.3007; 0.3126 0.2820 0.5083; 0.0087 0.2975 0.6993; 0.2037 0.0070 0.7009; 0.2820 0.8126 0.0083; 0.0070 0.7037 0.2009; 0.2975 0.5087 0.1993; 0.2180 0.6874 0.4917; 0.9913 0.7025 0.8007; 0.2963 0.4930 0.7991; 0.7820 0.3126 0.0083; 0.5070 0.2037 0.2009; 0.7975 0.0087 0.1993; 0.7180 0.1874 0.4917; 0.4913 0.2025 0.8007; 0.7963 0.9930 0.7991; 0.6874 0.7180 0.9917; 0.4930 0.7963 0.2991; 0.7025 0.4913 0.3007; 0.8126 0.7820 0.5083; 0.5087 0.7975 0.6993; 0.7037 0.5070 0.7009"}}, "run_times": ["a search with the learned potential PET-MAD, 3 runs (20 to 40 atoms): 64 to 201 s each on 16 vCPUs (AMD EPYC).", "PBEsol relaxation in VASP, 2 runs (40 atoms): 131 to 319 s each on 32 vCPUs (AMD EPYC).", "PBEsol forces on displaced atoms in VASP, 3 runs (40 atoms): 1,052 to 1,553 s each on 32 vCPUs (AMD EPYC).", "r²SCAN+rVV10 relaxation in VASP (40 atoms): 1,517 s on 32 vCPUs (AMD EPYC).", "PBEsol permittivity and Born charges by perturbation theory in VASP, 2 runs (40 atoms): 2,235 to 7,166 s each on 32 vCPUs (AMD EPYC).", "r²SCAN+rVV10 forces on displaced atoms in VASP, 4 runs (40 atoms): 662 to 1,369 s each on 32 vCPUs (AMD EPYC, Intel Xeon).", "r²SCAN+rVV10 relaxation under constant forces in VASP (40 atoms): 955 s on 32 vCPUs (AMD EPYC).", "r²SCAN+rVV10 levels on a fine mesh in VASP (40 atoms): 1,364 s on 32 vCPUs (AMD EPYC).", "PBEsol relaxation under constant forces in VASP (40 atoms): 444 s on 32 vCPUs (AMD EPYC).", "PBEsol levels on a fine mesh in VASP, 2 runs (40 atoms): 302 to 477 s each on 32 vCPUs (AMD EPYC, Intel Xeon).", "LDA relaxation in VASP (40 atoms): 287 s on 32 vCPUs (AMD EPYC).", "LDA forces on displaced atoms in VASP, 3 runs (40 atoms): 190 to 1,516 s each on 32 vCPUs (AMD EPYC, Intel Xeon).", "LDA permittivity and Born charges by perturbation theory in VASP (40 atoms): 1,171 s on 32 vCPUs (AMD EPYC).", "LDA relaxation under constant forces in VASP (40 atoms): 202 s on 32 vCPUs (Intel Xeon).", "LDA levels on a fine mesh in VASP (40 atoms): 601 s on 32 vCPUs (AMD EPYC).", "HSE06 single point in VASP, 3 runs (20 to 40 atoms): 455 to 1,323 s each on 32 vCPUs (AMD EPYC).", "dielectric-dependent hybrid single point in VASP (40 atoms): 1,144 s on 32 vCPUs (AMD EPYC).", "PBEsol relaxation in VASP, 4 runs (20 atoms): 86 to 145 s each on 16 vCPUs (AMD EPYC, Intel Xeon).", "PBEsol forces on displaced atoms in VASP, 4 runs (20 atoms): 560 to 636 s each on 16 vCPUs (AMD EPYC).", "r²SCAN+rVV10 relaxation in VASP, 2 runs (20 atoms): 630 to 686 s each on 16 vCPUs (AMD EPYC).", "PBEsol permittivity and Born charges by perturbation theory in VASP, 2 runs (20 atoms): 764 to 872 s each on 16 vCPUs (AMD EPYC).", "r²SCAN+rVV10 forces on displaced atoms in VASP, 5 runs (20 atoms): 498 to 1,066 s each on 16 vCPUs (AMD EPYC, Intel Xeon).", "LDA relaxation in VASP, 2 runs (20 atoms): 141 to 154 s each on 16 vCPUs (AMD EPYC).", "LDA forces on displaced atoms in VASP, 3 runs (20 atoms): 151 to 623 s each on 16 vCPUs (AMD EPYC).", "PBEsol levels on a fine mesh in VASP, 2 runs (20 atoms): 107 to 126 s each on 16 vCPUs (AMD EPYC, Intel Xeon)."]}